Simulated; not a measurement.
{"formula": "PtGeS", "space_group": "Pca2_1", "property": "lattice thermal conductivity", "of": {"temperature_K": 600}, "method": {"name": "the phonons' Boltzmann equation with three-phonon, four-phonon and isotope scattering, and wave-like tunnelling between branches, on forces from r²SCAN", "program": "The DFT code, phono3py 4.13 and FourPhonon 1.3, with our own scripts for the force constants", "known_error": "In our test of r²SCAN near 300 K on 44 crystals that are bonded in three dimensions, it lay typically 13% above single crystals' measured values and 50% above polycrystals', and one in ten was off by a factor of 2."}, "notes": ["The crystal is taken as perfectly ordered, and any mixing of its elements on one kind of site, as in a solid solution, would usually lower the conductivity, and greatly if their masses differ widely.", "The conductivity is a mean over directions, for the perfect lattice as it is at 0 K, whether or not that survives to this temperature.", "The force constants were fitted to the forces in 118 randomly displaced supercells, with Born charges found by perturbation theory with r²SCAN.", "The strongest bonds set the cubic forces' share, which says little of a loosely held atom.", "The carriers' medians are weighted by the heat that each mode carries, and that of the free path needn't be the product of the other two. These medians follow whichever modes still carry the heat, so more scattering can raise them.", "Branches are counted from the lowest at each wavevector.", "The phonons' mesh has 729 wavevectors, and a listed mode's share of the heat is that of all its equivalent wavevectors together. The modes nearest Γ also stand for the longer waves that the mesh misses, so their shares, and those of the lowest frequencies, depend on the mesh.", "Tunnelling between branches is in the conductivity, and is left out of the shares of the heat and of the medians.", "The grains' walls are taken to scatter every phonon. The values by axis within one grain have the bulk crystal's tunnelling.", "Wavevectors q are in the reciprocal axes of the conventional cell.", "The values leave out spin–orbit coupling."], "structure": {"cell": {"a": 5.896, "b": 5.936, "c": 5.868}, "sites": [["Pt", "4a", 0.003, 0.2498, 0], ["Ge", "4a", 0.1132, 0.1317, 0.3864], ["S", "4a", 0.1136, 0.637, 0.1109]], "relaxed_in": "r²SCAN", "starting_structure": "a calculated one from the Materials Project"}, "values": {"conductivity_W_per_m_K": 10, "conductivity_by_axis_W_per_m_K": {"a": 11, "b": 8.9, "c": 12}, "isotopically_pure_conductivity_W_per_m_K": 11, "conductivity_in_100_nm_grains_W_per_m_K": 6.2, "conductivity_by_axis_within_one_100_nm_grain_W_per_m_K": {"a": 6.4, "b": 5.1, "c": 7.1}, "frequency_below_which_heat_is_carried_in_100_nm_grains_cm-1": {"50%": 75, "90%": 125}, "percent_of_heat_by_the_lowest_three_branches_in_100_nm_grains": 74, "lattice_thermal_diffusivity_mm2_per_s": 4.4, "isochoric_heat_capacity_MJ_per_m3_K": 2.36, "heat_carriers": {"median_free_path_nm": 65, "median_speed_km_per_s": 2.6, "median_lifetime_ps": 23, "percent_of_heat_capacity_that_carries_half_the_heat": 1.7}, "frequency_below_which_heat_is_carried_cm-1": {"50%": 70, "90%": 110}, "percent_of_heat_by_frequency_cm-1": {"0 to 40": 17, "40 to 60": 22, "60 to 80": 26, "80 to 100": 19, "100 to 120": 7, "120 to 140": 4, "over 140": 4}, "percent_of_heat_by_branch": {"1": 29, "2": 27, "3": 27, "4": 6, "5": 3, "6": 1, "7 to 36": 9}, "modes_that_carry_the_most_heat": [{"branch": 3, "at": "q = (1/9, 1/9, 1/9)", "equivalent_wavevectors": 8, "frequency_cm-1": 53, "speed_km_per_s": 4.6, "lifetime_ps": 36, "percent_of_heat": 2.3}, {"branch": 3, "at": "q = (1/9, 0, 1/9)", "equivalent_wavevectors": 4, "frequency_cm-1": 45, "speed_km_per_s": 4.8, "lifetime_ps": 40, "percent_of_heat": 1.6}, {"branch": 3, "at": "q = (0, 1/9, 1/9)", "equivalent_wavevectors": 4, "frequency_cm-1": 45, "speed_km_per_s": 4.8, "lifetime_ps": 40, "percent_of_heat": 1.6}, {"branch": 3, "at": "q = (0, 0, 1/9)", "equivalent_wavevectors": 2, "frequency_cm-1": 35, "speed_km_per_s": 5.4, "lifetime_ps": 51, "percent_of_heat": 1.5}, {"branch": 3, "at": "q = (1/9, 1/9, 0)", "equivalent_wavevectors": 4, "frequency_cm-1": 45, "speed_km_per_s": 4.8, "lifetime_ps": 37, "percent_of_heat": 1.4}, {"branch": 3, "at": "q = (1/9, 0, 0)", "equivalent_wavevectors": 2, "frequency_cm-1": 35, "speed_km_per_s": 5.4, "lifetime_ps": 49, "percent_of_heat": 1.4}, {"branch": 3, "at": "q = (0, 1/9, 0)", "equivalent_wavevectors": 2, "frequency_cm-1": 34, "speed_km_per_s": 5.3, "lifetime_ps": 40, "percent_of_heat": 1.1}, {"branch": 3, "at": "q = (1/9, 1/9, 2/9)", "equivalent_wavevectors": 8, "frequency_cm-1": 75, "speed_km_per_s": 4.2, "lifetime_ps": 24, "percent_of_heat": 1.1}], "heat_capacity_weighted_anharmonic_linewidth_percent_of_frequency": 0.69, "cubic_forces_at_classical_thermal_displacements_percent_of_harmonic": 17, "four_phonon_percent_of_heat_carrying_phonons_scattering": 6, "tunnelling_percent_of_conductivity": 1}, "ground_state": {"method": "r²SCAN", "program": "dft", "energy_above_hull_meV_per_atom": 0, "magnetic_order": "none"}, "notes_on_the_results": {"notes": ["The conductivity would be 8% higher without four-phonon scattering, and 1% lower in the relaxation-time approximation.", "Our own correction for the longest sound waves, which phono3py's mesh samples poorly, gives 9% of the conductivity.", "By the fitted force constants, the lowest optical mode at Γ is 109 cm⁻¹, moving the atoms mostly along a, with 75% of its kinetic energy on Pt and 21% on Ge; and the lowest mode of the waves that double the cell, at q = (0, 1/2, 0), is 67 cm⁻¹, moving the atoms mostly along c, with 64% of its kinetic energy on Pt and 31% on Ge.", "A separate calculation of its harmonic spectrum, by frozen waves, found no imaginary mode at its own wavevectors.", "The remaining notes are on the crystal's structure and ground state.", "At its size, the gap in r²SCAN is typically 20 to 40% too narrow, by our tests, and can be under half the real one."]}, "run_times": {"this_property": ["Drawing of randomly displaced supercells: 2 s on 4 vCPUs (AMD EPYC).", "r²SCAN single point, 76 runs: from 11 s (48 atoms, 2×2×2 k-mesh) to 37 s (60 atoms, 16 k-points) on 16 vCPUs (AMD EPYC), summing to 24 min.", "r²SCAN single point, 46 runs: from 29 s (36 atoms, 12 k-points) to 53 s (60 atoms, 4 k-points) on 4 vCPUs (AMD EPYC), summing to 32 min.", "r²SCAN DFPT permittivity and Born charges with their ground state (12 atoms, 96 k-points, further k-points of its own for the field's response): 48 s on 16 vCPUs (AMD EPYC).", "phono3py and FourPhonon, phonon Boltzmann transport with three-phonon scattering and randomly sampled four-phonon processes, after a fit of force constants to given forces (12 atoms, 729 three-phonon q-points): 6.5 min on 16 vCPUs (Intel Xeon).", "Together these used 11 vCPU-hours."]}}